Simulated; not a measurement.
{"formula": "Cu2Te2O5Cl2", "space_group": "P-4", "property": "relaxed structure and formation energy", "method": {"name": "r²SCAN", "program": "dft", "known_error": "On oxides and halides in our tests, it missed measured formation enthalpies by 0.07 eV per atom and volumes by 1% on average. Its competing phases and elements may have used one too. Put on one zero, their energies agreed within 0.13 meV per atom in nine of ten, but about one magnetic run in fifty ended in another state."}, "notes": ["A learned potential took the relaxation's first steps, and DFT finished it. No distortion of lower symmetry was looked for, except any that an order of spins or orbitals brings, so the crystal may be unstable against one.", "The values with spin–orbit coupling rest on a further run, with no atom moved and the spins started along c. All the others leave it out.", "The hull is built from a list of measured and predicted phases of these elements, in the same method. Most of those were relaxed by a learned potential and then loosely by DFT, which in a few left the potential's cell as it was.", "In our tests the cohesive energies of 22 transition metals missed by 0.4 eV per atom on average, and a compound carries its elements' errors in proportion.", "A label such as O1 counts that element's sites, in the structure's order.", "The formation energy is relative to fcc Cu, trigonal Te, Cl₂ molecules and O₂ molecules.", "Our list of phases has no other structure of this formula, so none was compared.", "r²SCAN binds monovalent Cu in oxides too weakly against divalent Cu and the metal, by about 0.1 eV for each Cu atom in our test against measurement. So it makes Cu₂O unstable against CuO and Cu, though the real one is stable. r²SCAN binds monovalent Cu in halides too weakly against divalent Cu and the metal, by 0.3 to 0.5 eV for each Cu atom in our tests against measurement. So it makes the real CuCl, CuBr and CuI unstable, and halides with less Cu too stable.", "Its gap is called direct or indirect in the zone of the magnetic cell, which is twice as large as the crystal's primitive cell and folds its bands.", "r²SCAN can choose the wrong magnetic order, or give one to a crystal that really has none."], "caution": "Some of these results are doubtful; see the notes after them.", "values": {"formation_energy_eV_per_atom": -0.946, "energy_above_hull_meV_per_atom": 0, "cohesive_energy_eV_per_atom": 3.59, "band_gap_eV": 1.52, "gap_is_direct": false, "least_direct_gap_eV": 1.54, "density_g_per_cm3": 4.73, "volume_Å3_per_atom": 17.02, "magnetic_order": "antiferromagnetic", "kind_of_order_is_decided_in_this_method": true, "net_moment_μB_per_formula_unit": 0.0, "formation_energy_with_spin_orbit_eV_per_atom": -0.936, "band_gap_with_spin_orbit_eV": 1.51, "dimensions_of_bonding": 3, "is_polar": false, "nearest_neighbours_Å": {"Te–O": 1.88, "Cu–O": 1.94, "Cu–Cl": 2.22}, "neighbours": {"Cu": "4 O (3 at 1.94 to 1.98 and 1 at 2.56 Å) and 1 Cl at 2.22 Å", "Te": "3 O (1 at 1.88, 1 at 1.91 and 1 at 1.94 Å) [TeO₃ trigonal pyramid]", "Cl": "1 Cu at 2.22 Å", "O1": "2 Te at 1.94 Å (128° apart)", "O2": "1 Te at 1.88 Å and 1 Cu at 1.94 Å (Te–O–Cu 117°)", "O3": "1 Te at 1.91 Å and 3 Cu (1 at 1.95, 1 at 1.98 and 1 at 2.56 Å)"}, "shortest_distances_of_other_pairs_Å": {"Cu–Cu": 3.19}, "lowest_mixture_of_other_formulas": [{"formula": "Cu4Te5O12Cl4", "space_group": "P4/n", "share_of_atoms": 0.909, "formation_energy_eV_per_atom": -0.965, "structure_is_from": "the Materials Project"}, {"formula": "CuCl2", "space_group": "C2/m", "share_of_atoms": 0.054, "formation_energy_eV_per_atom": -0.755, "structure_is_from": "the Materials Project"}, {"formula": "CuO", "space_group": "C2/c", "share_of_atoms": 0.036, "formation_energy_eV_per_atom": -0.771, "structure_is_from": "the Materials Project"}], "energy_above_that_mixture_meV_per_atom": 0}, "measured": ["Measured at an unlisted temperature: a = 7.621 Å and c = 6.320 Å (Johnsson et al., Chemistry of Materials 12, 2853, 2000; COD 4002250). The relaxed volume is 2.0% larger. In the measured cell, the relaxed fractional coordinates put every atom within 0.07 Å of its measured place.", "Measured: volume 16.68 Å³/atom (diffraction)."], "structure": {"cell": {"a": 7.695, "c": 6.322}, "sites": [["Cu", "4h", 0.0419, 0.2286, 0.1543], ["Te", "4h", 0.1454, 0.3256, 0.6391], ["Cl", "4h", 0.2698, 0.4044, 0.1845], ["O", "2g", 0, 0.5, 0.7733], ["O", "4h", 0.0302, 0.7331, 0.4442], ["O", "4h", 0.0799, 0.1678, 0.8579]], "relaxed_in": "r²SCAN", "before_relaxation": {"source": "a measured one from the Crystallography Open Database", "space_group": "P-4", "cell": {"a": 7.621, "c": 6.32}, "sites": [["Cu", "4h", 0.0469, 0.2309, 0.1579], ["Te", "4h", 0.1481, 0.3291, 0.6435], ["Cl", "4h", 0.2778, 0.4078, 0.1879], ["O", "2g", 0, 0.5, 0.7843], ["O", "4h", 0.0282, 0.7287, 0.4484], ["O", "4h", 0.0858, 0.1675, 0.8592]]}}, "notes_on_the_results": {"notes": ["Through its 1 Cl and 4 O, Cu shares edges with 3 Cu, and corners with 4 Te. Through its 3 O, Te shares corners with 4 Cu and 1 Te (Te–O–Te 128°).", "Without a U, the gap in r²SCAN of a compound with moments on an open d shell can be several times too narrow."]}, "run_times": {"relaxation_and_ground_state": ["The learned potential PET-MAD, first guess at the structure, which DFT may not use (22 atoms): 16 s on 4 vCPUs (Intel Xeon).", "r²SCAN single point, 4 runs (22 atoms): from 15 s (36 k-points, light settings) to 43 s (36 k-points, spin-polarised) on 4 vCPUs (AMD EPYC), summing to 1.8 min.", "r²SCAN single point, 16 runs (spin-polarised): from 9 s (44 atoms, 16 k-points, light settings) to 85 s (22 atoms, 128 k-points) on 16 vCPUs (AMD EPYC), summing to 6.2 min.", "r²SCAN relaxation (22 atoms, 48 k-points, spin-polarised, 7 steps): 47 s on 16 vCPUs (AMD EPYC).", "r²SCAN single point with band energies, 4 runs (44 atoms, spin-polarised): from 27 s (2×2×2 k-mesh, bands at 8 k-points) to 83 s (4×4×4 k-mesh, bands at 29 k-points) on 16 vCPUs (AMD EPYC), summing to 4.3 min.", "r²SCAN+SOC single point with band energies (44 atoms, 2×2×2 k-mesh, bands at 8 k-points): 7.6 min on 16 vCPUs (AMD EPYC).", "Together these used 5.2 vCPU-hours."]}}